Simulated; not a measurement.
{"formula": "WS2", "space_group": "P6_3/mmc", "property": "point defect", "of": {"defect": "interstitial Ar"}, "method": {"name": "HSE06 supercell at one k-point, with the atoms relaxed from where r²SCAN+rVV10 left them after a search in PBEsol, and corrected for its size", "program": "VASP 6.6.1, with our DFT code for the band gap and the permittivities, and pydefect 0.10.1 for the correction", "known_error": "This sort of defect wasn't checked systematically, but donors' levels deeper than 0.1 eV were 0.3 eV from measured ones on average, and anion vacancies' 0.5 eV; those tests had no relaxation in the hybrid. This method failed a later check on impurities of many sorts, though it would have passed without the cases in Ge. It missed 11 of 52 measured levels, and we allowed at most a fifth. With each missed one put at a band edge, it was off by 17% of the gap on average, and a guess of mid-gap by 24%. That leaves out 54 more, which it hadn't settled or hadn't been run for. Of the 33 in hosts other than Ge it missed 2, and was off by 9%, against that guess's 24%."}, "notes": ["Charges from +2 to −2 were calculated, in a supercell of 54 atoms whose images lie 9.5 Å apart. There, at one mean-value k-point, away from Γ, VASP relaxed 13 defect structures with PBEsol, and then, with r²SCAN+rVV10, the best at each charge that the defect held. A relaxation stops, often at its first step in the second functional, once it is predicted to gain under 4 meV more in the first or 8 meV in the second, and that gain is counted. One that runs out of steps may have up to 50 meV left. The size correction (after Kumagai and Oba) uses a static permittivity of 5.4 to 13.3 by axis.", "Only its likeliest places were calculated, so a lower one may have been missed. Only the nearest neighbours are listed, so longer bonds may be left out.", "The remaining notes are on the crystal's structure and ground state.", "The gap in r²SCAN+rVV10 is typically 20 to 30% too narrow, by our tests."], "caution": "Some of these results are doubtful; see the notes after them.", "structure": {"cell": {"a": 3.17, "c": 12.492}, "sites": [["W", "2c", "1/3", "2/3", 0.25], ["S", "4f", "1/3", "2/3", 0.6249]], "relaxed_in": "r²SCAN+rVV10", "starting_structure": "a measured one from the Crystallography Open Database"}, "values": {"stable_charges": null, "transition_levels": null}, "ground_state": {"method": "r²SCAN+rVV10", "program": "our DFT code", "energy_above_hull_meV_per_atom": 0, "magnetic_order": "none"}, "notes_on_the_results": {"notes": ["The defect's levels aren't settled, since at a charge of +2 the whole cell rearranged. Started from the same rearrangement, the perfect supercell gains nothing that matters in PBEsol, so the rearrangement is the defect's own, and reaches too far for this cell. The study goes on without counting those runs of the defect, so none of the numbers below is settled.", "VASP then relaxed the perfect cell and two of the defect's structures in HSE06, on the same lattice but without dispersion forces. The perfect cell's atoms moved by up to 0.02 Å, which gained 0.13 eV, and the defect's structures were given the same moves beforehand. The valence-band top is the perfect cell's highest level, moved by r²SCAN's step from its k-point to the true top. The gap of 1.59 eV is HSE06's by our DFT code on r²SCAN's structure, plus the 0.01 eV by which relaxing widened it at the cell's k-point. These values leave out spin–orbit coupling, which narrows the ground state's gap by 0.05 eV.", "The states that are counted give no level in the gap.", "Counting from the valence-band top, the study from r²SCAN+rVV10's energies, in HSE06's gap of 1.58 eV on r²SCAN's structure, has no level in the gap.", "At a charge of 0, it has 6 S at 2.67 Å.", "The defect's own relaxation in HSE06 gained 0.02 eV at +2 and 0.01 eV at 0.", "At a charge of +2 at least one starting structure didn't settle, or rearranged the whole cell, and is left out.", "No functional gave this defect settled charges or levels, so there are none to compare.", "Across a series of dopants between the atoms in this crystal, r²SCAN+rVV10, HSE06 and DD-RSH-CAM only partly agree on the trend of the levels that all three give as values. Among 6 dopants, 10 pairs of those levels have the same charges and lie at least 5% of the gap apart in some functional, and all three put 7 of these pairs in the same order. That leaves out any level that one of them doesn't settle, on which they may agree less. On whether a dopant can turn positive, negative, both or neither anywhere in the gap, they agree for 10 of the 11 whose stable charges all three give."]}, "run_times": {"this_property": ["Our DFT code, r²SCAN single point, 2 runs (6 atoms): 5 s (98 k-points) and 5 s (432 k-points) on 4 vCPUs (AMD EPYC).", "Our DFT code, r²SCAN single point with band energies, 4 runs (6 atoms): from 4 s (98 k-points, bands at 7 k-points) to 5 s (98 k-points, bands at 21 k-points) on 4 vCPUs (AMD EPYC), summing to 18 s.", "Our DFT code, HSE06 single point with band energies (6 atoms, 243 k-points, bands at 4 k-points): 33 s on 16 vCPUs (AMD EPYC).", "Our DFT code, r²SCAN DFPT Γ-point phonons, permittivity and Born charges with their ground state (6 atoms, 243 k-points, further k-points of its own for the field's response): 18 s on 16 vCPUs (AMD EPYC).", "pydefect, finite-size charge corrections, 12 runs: 2 to 4 s each on 4 vCPUs, summing to 37 s.", "Its runs, timed or not, include those on the perfect crystal, and the semilocal search for the defect's structures."]}}